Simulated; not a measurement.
{"formula": "AgAlP2S6", "space_group": "Fdd2", "property": "Pockels effect", "method": {"name": "r²SCAN perturbation theory for χ⁽²⁾, the Raman tensors, the Born charges and the vibrations at Γ, in a clamped cell at 0 K and at low optical frequency", "program": "The DFT code, with our own scripts for combining those by Veithen, Gonze and Ghosez's formula", "known_error": "In our tests on ten bulk crystals with gaps over 1.5 eV in r²SCAN, a main entry was typically 16% from the measured one and 0.6 to 1.3 times it, but three or four times off against films of AlN and GaN, and other entries were rougher."}, "notes": ["r is in Voigt's notation, with x, y and z along a, b and c. Symmetry gives the entries that aren't listed, and all change sign in the inverted crystal.", "Each largest value is over all polarisations of the light and directions of the field. The field's sense, which isn't given, is the one that makes r positive, and its parts' signs follow that.", "A field E changes the refractive index n by −n³rE/2.", "The remaining notes are on the crystal's structure and ground state.", "r²SCAN puts Cu's and Ag's filled d levels too high, so such a compound's gap is typically 0.6 to 1.1 eV too narrow, and can close."], "caution": "The crystal's structure or ground state is in some doubt; see the notes after the results.", "values": {"largest_r_pm_per_V": 5.36, "largest_n3r_pm_per_V": 50.1, "largest_n3r_over_the_permittivity_along_the_field_pm_per_V": 4.07, "of_the_largest_r": {"light_polarised": "along a", "field": "along c", "electrons_part_pm_per_V": 0.27, "ions_part_pm_per_V": 5.09, "clamped_permittivity_along_the_field": 12.9, "vibrations_that_give_most": [{"frequency_cm-1": 46, "part_pm_per_V": 4.35, "kinetic_energy": "71% on Ag and 21% on S"}]}, "of_the_largest_n3r_over_the_permittivity": {"light_polarised": "at θ = 65° from z and φ = 0° from x", "field": "at θ = 54° from z and φ = 0° from x", "refractive_index": 2.155, "r_pm_per_V": 3.78, "electrons_part_pm_per_V": 0.18, "ions_part_pm_per_V": 3.6, "clamped_permittivity_along_the_field": 9.3, "vibrations_that_give_most": [{"frequency_cm-1": 46, "part_pm_per_V": 1.92, "kinetic_energy": "71% on Ag and 21% on S"}, {"frequency_cm-1": 63, "part_pm_per_V": 0.76, "kinetic_energy": "76% on Ag and 17% on S"}]}, "r_pm_per_V": {"r13": 5.36, "r33": -2.48, "r51": 2.37, "r23": -1.23, "r42": 0.45}, "electrons_parts_pm_per_V": {"r13": 0.27, "r33": -0.72, "r51": 0.2, "r23": -0.37, "r42": -0.32}, "ions_parts_pm_per_V": {"r13": 5.09, "r33": -1.76, "r51": 2.16, "r23": -0.85, "r42": 0.76}, "refractive_indices_for_light_polarised": {"along a": 2.106, "along b": 2.239, "along c": 2.429}}, "structure": {"cell": {"a": 7.941, "b": 10.835, "c": 20.786}, "sites": [["Ag", "8a", 0, 0, 0], ["Al", "8a", 0, 0, 0.3304], ["P", "16b", 0.1132, 0.4408, 0.671], ["S", "16b", 0.0054, 0.2762, 0.8421], ["S", "16b", 0.0205, 0.2442, 0.5043], ["S", "16b", 0.0297, 0.265, 0.6643]], "relaxed_in": "r²SCAN", "starting_structure": "a guess, made by putting other elements into another crystal's structure, and relaxing or resizing it with learned potentials"}, "ground_state": {"method": "r²SCAN", "program": "dft", "energy_above_hull_meV_per_atom": 0, "magnetic_order": "none"}, "notes_on_the_results": {"notes": ["The electrons' response keeps r²SCAN's own gap, which is about 2.5 eV on its k-mesh, though a mesh can miss the band edges. The cell is clamped, as above its acoustic resonances, so the part that a piezoelectric strain adds is left out.", "An assumed error of 0.06 eV/Å² in the force constants could change the largest r by about 0.56 pm/V.", "The product n³r is largest for about the same light and field as r.", "The remaining notes are on the crystal's structure and ground state.", "Only estimates put some other structures of this formula higher, so one may still be lower. They rest on stored DFT results in the DFT code's r²SCAN+rVV10, shifted by a fit to the scale of the DFT code's r²SCAN. Only the shift depends on structures that a learned potential relaxed."]}, "run_times": {"this_property": ["r²SCAN DFPT Raman tensors and χ⁽²⁾ with their ground state (20 atoms, 4×4×4 k-mesh, further k-points of its own for the field's response): 3.3 min on 16 vCPUs (Intel Xeon).", "r²SCAN DFPT Γ-point phonons, permittivity and Born charges with their ground state (20 atoms, 32 k-points, further k-points of its own for the field's response): 69 s on 16 vCPUs (Intel Xeon).", "Together these used 71 vCPU-minutes."]}}